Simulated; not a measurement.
{"formula": "AgInSe2", "space_group": "I-42d", "property": "pair of antisites", "of": {"defect": "Ag and In on each other's sites", "charge": 0}, "method": {"name": "r²SCAN+rVV10 supercell, relaxed in a fixed cell", "program": "dft", "known_error": "It wasn't checked against measurement; in seven tests a larger cell changed it by up to 0.34 eV, and may change it by more where the two atoms aren't neighbours or leave their sites."}, "notes": ["Two nearby atoms of unlike elements, from among Ag and In, were exchanged in a supercell of 64 atoms that repeats every 12.2 Å, and all atoms were relaxed in the fixed cell.", "Only the neutral defect was calculated, though in a crystal with a gap a charged one may cost less.", "The remaining notes are on the crystal's structure and ground state.", "r²SCAN+rVV10 puts Cu's and Ag's filled d levels too high, so such a compound's gap is typically 0.6 to 1.1 eV too narrow, and can close."], "values": {"energy_to_exchange_two_nearby_atoms_eV": 1.05}, "structure": {"cell": {"a": 6.117, "c": 11.803}, "sites": [["Ag", "4a", 0, 0, 0], ["In", "4b", 0, 0, 0.5], ["Se", "8d", 0.2555, 0.25, 0.125]], "relaxed_in": "r²SCAN+rVV10", "starting_structure": "a measured one from the Crystallography Open Database"}, "ground_state": {"method": "r²SCAN+rVV10", "program": "dft", "energy_above_hull_meV_per_atom": 0, "magnetic_order": "none"}, "notes_on_the_results": {"notes": ["The cheapest pair is Ag–In (4.33 Å), whose exchange takes 1.05 eV.", "The mean distance to the atoms that were nearest to each site goes from 2.64 to 2.63 Å with In on Ag's site (4 Se) and from 2.60 to 2.60 Å with Ag on In's site (4 Se).", "The crystal's gap in r²SCAN+rVV10 is 0.37 eV, and the swap leaves 2.0 electrons in it, about 0.1 eV above the valence band (from 0.1 to 1.5 eV in this cell).", "A learned potential (PET-OMat) gave DFT its first guesses, and found no other low minimum by pushing the atoms around this pair, leaving aside any in which it goes back. Also relaxed: Ag–In (4.25 Å), at the same energy."]}, "run_times": {"this_property": ["The learned potential PET-OMat, relaxations of a supercell with an antisite pair (64 atoms, 2 defect positions): 31 s on 16 vCPUs (AMD EPYC).", "r²SCAN+rVV10 relaxation in a fixed cell, 3 runs (64 atoms, 9 k-points): from 84 s (4 steps) to 2.0 min (6 steps) on 16 vCPUs (AMD EPYC), summing to 5.0 min.", "r²SCAN+rVV10 single point, 7 runs (64 atoms): from 2.1 min (9 k-points, spin-polarised) to 3.8 min (3×3×3 k-mesh) on 16 vCPUs (AMD EPYC), summing to 18 min.", "r²SCAN+rVV10 single point (8 atoms, 72 k-points): 10 s on 4 vCPUs (AMD EPYC).", "Together these used 6.3 vCPU-hours.", "Its runs, timed or not, include those on the perfect crystal."]}}